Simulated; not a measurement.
{"formula": "Ba5P4", "space_group": "Cmce", "property": "barrier to an ion's migration", "of": {"ion": "Ba", "charge": 2, "mechanism": "vacancy", "path": "the easiest that leads in all three directions"}, "method": {"name": "r²SCAN+rVV10 in a supercell, on paths from nudged elastic bands in the learned potential PET-MAD", "program": "The DFT code, with UPET 0.3.1 and ASE 3.30 for the paths", "known_error": "For doubly charged ions in crystals without moments we have compared only four barriers with measurements, which plain r²SCAN missed by 0.1 to 0.3 eV, three of them too low."}, "notes": ["The barrier is the least energy, above the lowest form of one isolated vacancy, at which the hops that were found join into one network in three directions. The energy to make the vacancy, its binding to other defects, and zero-point motion are left out.", "The supercell has 72 atoms and repeats every 11.9 Å, with the crystal's lattice held. The vacancy is made by removing Ba²⁺, against a uniform background charge, so no polaron goes with it.", "The potential's own figures, the hops' lengths and the size corrections come from structures that the learned potential PET-MAD relaxed and DFT didn't. The potential was trained on r²SCAN, and has no notion of charge.", "Each energy has its own size correction, for the strain between the defect and its periodic copies, which the potential finds in a cell of 288 atoms.", "An element's sites are numbered in the order in which the structure lists them.", "The search follows a limited number of forms and hops, and can miss a lower path.", "Fixed settings of the search for hops, unless a run says otherwise: BFGS relaxes the defect's forms to 0.015 eV/Å or for 150 steps, whichever comes first. Each hop is first relaxed halfway along, in up to 5 of the roomiest ways past the atoms in between. Only hops that may bear on a barrier, and a few more, get a band, by one of those ways. Another way gets one only if its middle lies below that band's top, so a lower way can be missed. A band starts with 5 to 9 images between its ends, and has springs of 1 eV/Å² and the improved tangent. FIRE moves it to 0.3 eV/Å or for 25 steps, and then, with its top image climbing and looser limits for the others, to 0.04 eV/Å or for 80 steps. A band that passes a resting place is split there. A top image that hasn't settled is then moved on its own, by BFGS. A hop is given up if its ends relax to other places, if over 0.12 eV/Å is left on its top image, or if an atom jumps over 2.2 Å between images. In a larger cell BFGS relaxes each form and saddle to 0.01 eV/Å or for 110 steps, with a saddle kept from moving along its unstable mode, or along its band if none is found. It counts as lost there if its fastest atom's distance to one of its 4 nearest neighbours changes by over 0.3 Å. Any band still running 120 minutes into the search is stopped, and so is any relaxation at 180 minutes.", "Fixed settings of the denser bands in PET-MAD: up to 12 hops that still have no saddle, and may decide the easiest path or the barrier that was asked for, get such bands from two starts, and keep the lower. Those have 7 to 35 images between their ends, whatever number the run has set, and springs of 5 eV/Å². FIRE moves them whole for up to 250 steps, and only then do their top images climb, by BFGS. They are given up 220 minutes into the search, and in this potential the search's other two limits on time are 180 minutes longer than usual.", "Fixed settings of DFT's correction of a hop: it takes up to 10 quasi-Newton steps, which start from the potential's force constants and move no atom over 0.2 Å. They end once the next is predicted to change the energy by under 0.02 eV, or 0.06 after the last that is allowed, and that change is added. A saddle whose first forces reach 0.15 eV/Å (rms) is also tested by a step off it, if any step is left.", "The remaining notes are on the crystal's structure and ground state.", "The gap in r²SCAN+rVV10 is typically 20 to 30% too narrow, by our tests."], "values": {"barrier_in_all_three_directions_eV": 0.92, "hops_calculated_in_DFT": [{"between": "Ba1 and the split form on Ba2/Ba2", "atoms_move_by_Å": [3.93, 1.81], "saddle_above_the_lowest_form_eV": 0.82}, {"between": "Ba1 and the split form on Ba2/Ba2", "atoms_move_by_Å": [3.99, 1.81], "saddle_above_the_lowest_form_eV": 0.92}, {"between": "Ba1 and the split form on Ba2/Ba2", "atoms_move_in_step": false, "atoms_move_by_Å": [3.95, 3.93, 1.81], "saddle_above_the_lowest_form_eV": 1.04}, {"between": "the split form on Ba2/Ba2 and the split form on Ba2/Ba2", "atoms_move_in_step": false, "atoms_move_by_Å": [3.95, 1.96, 1.81], "saddle_above_the_lowest_form_eV": 1.06}], "neighbours_of_the_ion_that_moves_farthest": {"at_the_limiting_saddle": "3 P at 3.00 to 3.09 Å, 1 more P at 3.52 Å and 4 Ba at 3.66 to 4.15 Å", "nearest_other_atom_there": "P at 4.32 Å", "nearest_P_there_had_they_not_moved": "2.43 to 3.05 Å", "nearest_P_when_it_is_on_its_lattice_site": "6 at 3.20 to 3.72 Å"}, "size_correction_in_the_barrier_eV": -0.01, "by_the_learned_potential_alone": {"barrier_in_all_three_directions_eV": 0.98, "energies_along_the_limiting_hop_without_size_correction_eV": [0.0, 0.05, 0.3, 0.77, 0.99, 0.89, 0.66, 0.57, 0.54], "limiting_hop_bows_by_Å": 0.4}}, "structure": {"cell": {"a": 16.526, "b": 8.346, "c": 8.429}, "sites": [["Ba", "4a", 0, 0, 0], ["Ba", "16g", 0.1471, 0.1686, 0.3359], ["P", "8d", 0.1975, 0, 0], ["P", "8f", 0, 0.0977, 0.5961]], "relaxed_in": "r²SCAN+rVV10", "starting_structure": "a calculated one from the Materials Project"}, "ground_state": {"method": "r²SCAN+rVV10", "program": "dft", "energy_above_hull_meV_per_atom": 0, "magnetic_order": "none"}, "notes_on_the_results": {"notes": ["As the potential relaxes it, without DFT, the vacancy is lowest at Ba1. It is 0.57 eV higher when split, with one Ba between two empty sites, Ba2 and Ba2, that lie 3.70 Å apart (that Ba has 4 P at 3.09 to 3.26 Å and 8 Ba at 4.12 to 4.80 Å). A plain vacancy at Ba2 isn't stable.", "On the potential's vacancy and saddle, r²SCAN+rVV10 found forces of 0.08 eV/Å (rms). Relaxing them in r²SCAN+rVV10 moved atoms by up to 0.15 Å. That took 1 step for the vacancy and 1 step for the saddle.", "Of 9 candidate hops, the potential has a finished band for 5. The search dropped 1 of the 9 beforehand, for lying over about 5 eV halfway or for sliding to another resting place. With no correction for the cell's size, it has the limiting hop's top at 0.99 eV. The lowest hop that this calculation left to the potential is one from Ba1 to the split form on Ba2/Ba2, in which 3 atoms move, but not in step, by 4.42, 3.99 and 1.81 Å, with its top at 2.06 eV. Those with no finished band include one from the split form on Ba2/Ba2 to the split form on Ba2/Ba2, in which 3 atoms move, by 4.43, 1.96 and 1.81 Å, whose roughly relaxed middle lies at 2.01 eV.", "The easiest path, which crosses the crystal in the ac plane, takes 0.82 eV, by a calculation that rests partly on structures which only the potential relaxed.", "In the supercell the potential has 0.91 eV for the saddle that limits its own easiest path, and on the same structures, with no atom moved, a second potential, PET-OMat, has 0.85 eV."]}, "run_times": {"this_property": ["The learned potential PET-MAD, relaxations and nudged elastic bands for a vacancy's hops, then single points of the smaller cell in PET-OMat (71 atoms, at least 5 paths, minima and saddles relaxed again with 287 atoms): 5.4 min on 16 vCPUs (Intel Xeon).", "The learned potential PET-MAD, finite-difference Hessian to precondition DFT's steps, 5 runs (71 atoms): 37 to 50 s each on 4 vCPUs (Intel Xeon), summing to 3.5 min.", "r²SCAN+rVV10 single point, 10 runs (71 atoms, 1 k-point, charged cell): 9 to 26 s each on 16 vCPUs, summing to 2.7 min.", "Together these used 2.4 vCPU-hours."]}}